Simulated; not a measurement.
{"formula": "AlAs", "space_group": "F-43m", "property": "an insulator's quasiparticle gap, as photoemission measures it", "method": {"name": "G₀W₀, starting from the crystal as relaxed in r²SCAN", "program": "dft", "settings": {"start": "PBE"}, "as_run": ["G₀W₀ from PBE, by the DFT code, on the structure that r²SCAN relaxed in the DFT code, with the screening's full dependence on frequency and without spin–orbit coupling or phonons."], "by_quantity": ["band gap, least direct gap: G₀W₀ from PBE"], "in_general": "One step of many-body perturbation theory corrects a starting functional's band edges for screened exchange and correlation. Excitons, phonons and spin–orbit coupling, which usually lower absorption edges, are left out. Started from r²SCAN it averaged 0.1 eV above 24 simple solids' measured gaps, and started from HSE06 0.3, scattering by 0.2. From r²SCAN, shallow filled d levels left gaps too narrow, by 1.4 eV in CuCl and 0.5 in ZnO, probably partly because our basis is incomplete. The DFT code calculates the quasiparticle levels. Our own scripts extrapolate them in plane waves and k-points, interpolate the corrections onto the crystal's denser bands, and for heavy atoms may estimate spin–orbit coupling from its effect in r²SCAN.", "caveats": ["One step of GW depends on its start. From PBE it usually leaves gaps too narrow, most with shallow filled d levels, or where it more than doubles PBE's gap."]}, "notes": ["G₀W₀ from PBE, by the DFT code, on the structure that r²SCAN relaxed in the DFT code, with the screening's full dependence on frequency and without spin–orbit coupling or phonons."], "values": {"band_gap_by_G₀W₀_from_PBE_in_eV": 2.3, "least_direct_gap_by_G₀W₀_from_PBE_in_eV": 2.91, "excess_of_the_least_direct_gap_over_the_band_gap_by_G₀W₀_from_PBE_in_eV": 0.61}, "structure": {"cell": {"a": 5.678}, "sites": [["Al", "4a", 0, 0, 0], ["As", "4c", 0.25, 0.25, 0.25]], "relaxed_in": "r²SCAN", "starting_structure": "a measured one from the Crystallography Open Database"}, "notes_on_the_results": {"notes": ["Band gap by G₀W₀: 2.30 eV, indirect, from Γ to X. The least direct gap is 2.91 eV, at Γ.", "In PBE, G₀W₀'s two edge states lie 1.46 eV apart. With bare exact exchange in place of PBE's exchange and correlation they would lie 6.8 eV apart, so screening takes back 4.5 eV. The quasiparticles' weights Z are 0.77 at the top and 0.79 at the bottom.", "Convergence: 512 k-points, with the screening and the empty bands cut off at 100 eV, give an unconverged 2.06 eV. Extrapolating the mesh, from 128 and 512 points, changes that by +0.01 eV. Extrapolating the basis, by runs with harder PAW files and cutoffs of up to 600 eV on a coarser mesh, changes it by +0.23 eV. The numerical error is about ±0.06 eV, mostly from the basis.", "Spin–orbit coupling narrows r²SCAN's gap by 0.10 eV."], "on_the_method": {"caveats": ["The numerical error is about ±0.06 eV, mostly from the basis."], "uncertainty_of_the_calculation": {"band gap": "0.06 eV"}}}, "run_times": {"this_calculation": ["G₀W₀@PBE quasiparticle energies with their ground state, 7 runs (2 atoms): from 4 s (2×2×2 k-mesh, 113 bands, 100 eV screening cutoff) to 3.4 min (2×2×2 k-mesh, 1,541 bands, 600 eV screening cutoff) on 4 vCPUs (Intel Xeon), summing to 8.6 min.", "r²SCAN single point with band energies, 2 runs (2 atoms, 6×6×6 k-mesh): 1 s (bands at 9 k-points) and 2 s (bands at 16 k-points) on 4 vCPUs (Intel Xeon).", "r²SCAN+SOC single point with band energies (2 atoms, 6×6×6 k-mesh, with a search for the band edges over many further k-points): 5 s on 4 vCPUs (Intel Xeon).", "Together these used 35 vCPU-minutes."]}}